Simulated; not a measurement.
{"property": "core-level binding energies and their shifts (XPS)", "surface": "bare RuAl(110)", "species": "SiF4 (silicon tetrafluoride), adsorbed whole. Its Si is bonded to 2 Ru of the surface; 2 of its F are each bonded to 1 Al of the surface; 1 of its F is bonded to 1 Ru of the surface.", "structure_from": "r²SCAN+rVV10 in our DFT code relaxed it, after a search with a learned potential. It's the lowest structure found in which the adsorbate stays whole, but the search also met a lower product of a reaction. In that functional it lies at -0.51 eV from the clean slab and the free adsorbate.", "series": ["Core levels after adsorption of the compounds SiX4 on bare RuAl(110), changing the ligands", "Core levels after adsorption of the compounds MF4 on bare RuAl(110), changing the central atom M", "Core levels after adsorption of SiF4 on bare silicides and aluminides, changing the compound"], "slab": "The slab was cut from the bulk crystal, with 4 atomic layers. The lowest 2 are held at the bulk's places. Here its cell has 32 Ru, 32 Al, Si and 4 F in all, on 1.00 nm², which makes 1.00 of the added species per nm².", "definition": "A binding energy is the energy that takes one electron out of that atom's core shell, with the other electrons relaxed and the nuclei held, as in the main line of an X-ray photoelectron spectrum (XPS). It counts from the Fermi level. For a shift from a gas, the clean face's work function is added. A shift is this line less the other, so that a positive one is a higher binding energy. Its initial-state part is the change in the depth of the shell's Kohn–Sham level without a hole, and its final-state part is the rest, which is negative where the hole is better screened. Satellites, multiplets and vibrations are left out.", "method": "Plane-wave PAW DFT in VASP 6.6.1, in r²SCAN, RPBE and PBEsol, all on that one structure, with a cutoff of 450 eV, real-space projectors, Gaussian smearing of 0.15 eV, a Γ-centred 3×3 mesh, and the Coulomb kernel cut off across the vacuum. The PAW files are Ru, Al_GW, Si_GW and F. Each energy is the difference of two self-consistent total energies, with and without the hole (ΔSCF). The hole is spherical and has no spin, and the rest of the core is frozen. The runs have no spin. The electron goes to the Fermi level. Our own classical correction, for a charge and its mirror image with the calculated dipole, takes out the repulsion of the hole's periodic images. Charges are Bader's, from critic2, and count the hole's own. They're only a rough guide to a shift, since a hole makes its atom's basin swell, and the border between two atoms of one element moves easily. So a species' gain of Bader electrons overstates what the hole draws from the slab, most of all where its atom is bonded to the surface. A bond here is a distance within about 0.4 Å of the sum of two covalent radii.", "scale": "The calculation gives only differences, so each functional is made to match one measured line of each element, which no shift depends on: Si 2p3/2 at 107.1 eV in SiH4 gas (our estimate from the 107.3 eV that Ozaki et al., 2016 give for Si 2p, which we take for the doublet's centre); F 1s at 694.31 eV in HF gas (as given by Beach, 1985); Ru 3d5/2 at 280 eV from the Fermi level in ruthenium (as given by the X-Ray Data Booklet); Al 2p3/2 at 72.7 eV from the Fermi level in aluminium (as given by Preobrajenski et al., 2021).", "known_errors": "Our lab check was on faces of metals, clean and with atoms or small molecules. r²SCAN missed 19 measured shifts of the substrate's own top atoms by 0.07 eV on average, or 20% of their mean size (RPBE by 0.06 eV and PBEsol by 0.06 eV), and by 0.1 at most, and had the right sign in 15 of the 15 of 0.2 eV or more. It missed 34 binding energies by 0.20 eV on average, or 0.05% (RPBE by 0.26 eV and PBEsol by 0.27 eV), and by 0.7 at most. In a change of those from one species or surface to another it missed by 0.29 eV, or 23% of the changes' mean size. That met our own marks. It had no case like this one, with such a species on this sort of substrate, so these values' errors may be larger. The scale of Ru and Al is set in a metallic crystal, and carries over to other materials less well. On such scales r²SCAN's binding energies of gases were off from measurements by -0.1 to +0.1 eV for Sn, -1.2 to -0.3 eV for Ti, -1.1 to -0.3 eV for Cr, +0.3 to +0.4 eV for Fe and +0.2 to +0.9 eV for Co (at most 0.3%), and no other element was tested. A distance between such a line and another element's has that error too, and shifts between like compounds should be surer. On the molecules by which we chose the PAW files, r²SCAN's shifts differed on average from those of all-electron PySCF, whose whole core relaxes, by 0.18 eV for Si (7%; 6 molecules; 0.11 eV in the final-state part alone), 0.03 eV for F (3%; 8 molecules; 0.01 eV in the final-state part alone), 0.34 eV for Ru (5%; 3 molecules; 0.07 eV in the final-state part alone) and 0.15 eV for Al (6%; 6 molecules; 0.09 eV in the final-state part alone). In tests on Al, Cu or Ru, a line moved by 0.02 eV on average and 0.07 at most with the holes twice as far apart, at the same coverage (6 holes, in PBEsol); by 0.01 eV on average and 0.02 at most with a finer k-mesh (6 holes, in PBEsol); by 0.04 eV on average and 0.14 at most with a cutoff of 600 eV and exact projectors (6 holes, in r²SCAN). At the top of a tall species the holes' distance moved one by 0.11 eV. No thicker slab of a metal was tested. No shift of a surface species from a free molecule was checked against measurements, and such a one also has the error of the face's vacuum level. The lines are for this coverage, and include the field of the species in the other cells. In three PBEsol tests outside metals, a quarter of the coverage moved a line by 0.14 to 0.37 eV, or 14 to 27% of the species' change to the vacuum level. A line also depends on its structure: bonds 0.02 Å shorter moved one molecule's Hf 4f by 0.22 eV.", "doubts_on_the_structure": ["It counts as whole, but has 2 Si–F bonds stretched by over 18%, and so has gone part of the way to a reaction."], "substrate": {"about": "Its own lines are of a hole in a supercell of 128 atoms of the bulk crystal, at the slab's calculated lattice. The scales' crystals have lattices of their own, so even a pure metal's line can differ a little from the one that sets its scale.", "binding_energy_eV": {"Ru 3d5/2": {"r²SCAN": 278.67, "RPBE": 278.71, "PBEsol": 278.68}, "Al 2p3/2": {"r²SCAN": 71.62, "RPBE": 71.71, "PBEsol": 71.67}}, "clean_face's_work_function_eV": {"r²SCAN": 4.75, "RPBE": 4.58, "PBEsol": 4.8}, "work_function_with_the_species_in_r²SCAN_eV": 5.48}, "lines": [{"line": "Si 2p3/2", "atom": "Si1", "which_is": "Si in SiF4, bonded to 4 F, and to 2 Ru of the surface", "atoms_like_it_with_itself": 1, "bond_lengths_ang": {"F": [1.58, 1.65, 1.86, 1.87], "surface Ru": [2.37, 2.77]}, "height_over_the_clean_face's_outermost_heavy_atom_ang": 2.0, "binding_energy_eV": {"r²SCAN": 101.87, "RPBE": 101.79, "PBEsol": 101.76}, "shifts": [{"from": "free SiF4's Si bonded to 4 F", "eV": {"r²SCAN": -5.25, "RPBE": -5.17, "PBEsol": -5.04}, "initial-state_part_in_r²SCAN_eV": -1.17, "final-state_part_in_r²SCAN_eV": -4.08}], "in_r²SCAN": {"bader_charge_without_and_with_the_hole_e": [2.47, 2.17], "species'_gain_of_bader_electrons_with_the_hole": 1.02, "correction_for_the_hole's_images_already_included_eV": -0.02}}, {"line": "F 1s", "atom": "F2", "which_is": "F in SiF4, bonded to Si, and to Al of the surface", "atoms_like_it_with_itself": 2, "bond_lengths_ang": {"Si": [1.87], "surface Al": [1.87]}, "height_over_the_clean_face's_outermost_heavy_atom_ang": 2.0, "binding_energy_eV": {"r²SCAN": 684.83, "RPBE": 684.74, "PBEsol": 684.84}, "shifts": [{"from": "free SiF4's F bonded to Si", "eV": {"r²SCAN": -5.0, "RPBE": -5.02, "PBEsol": -4.89}, "initial-state_part_in_r²SCAN_eV": -1.04, "final-state_part_in_r²SCAN_eV": -3.96}], "in_r²SCAN": {"bader_charge_without_and_with_the_hole_e": [-0.91, -0.14], "species'_gain_of_bader_electrons_with_the_hole": 0.5, "correction_for_the_hole's_images_already_included_eV": -0.02}}, {"line": "F 1s", "atom": "F3", "which_is": "F in SiF4, bonded to Si, and to Ru of the surface", "atoms_like_it_with_itself": 1, "bond_lengths_ang": {"Si": [1.65], "surface Ru": [2.36]}, "height_over_the_clean_face's_outermost_heavy_atom_ang": 2.3, "binding_energy_eV": {"r²SCAN": 685.37, "RPBE": 685.26, "PBEsol": 685.34}, "shifts": [{"from": "free SiF4's F bonded to Si", "eV": {"r²SCAN": -4.45, "RPBE": -4.51, "PBEsol": -4.39}, "initial-state_part_in_r²SCAN_eV": -0.96, "final-state_part_in_r²SCAN_eV": -3.49}], "in_r²SCAN": {"bader_charge_without_and_with_the_hole_e": [-0.82, -0.07], "species'_gain_of_bader_electrons_with_the_hole": 0.51, "correction_for_the_hole's_images_already_included_eV": -0.04}}, {"line": "F 1s", "atom": "F4", "which_is": "F in SiF4, bonded to Si", "atoms_like_it_with_itself": 1, "bond_lengths_ang": {"Si": [1.58]}, "height_over_the_clean_face's_outermost_heavy_atom_ang": 3.4, "binding_energy_eV": {"r²SCAN": 685.55, "RPBE": 685.49, "PBEsol": 685.52}, "shifts": [{"from": "free SiF4's F bonded to Si", "eV": {"r²SCAN": -4.27, "RPBE": -4.27, "PBEsol": -4.2}, "initial-state_part_in_r²SCAN_eV": -1.6, "final-state_part_in_r²SCAN_eV": -2.67}], "in_r²SCAN": {"bader_charge_without_and_with_the_hole_e": [-0.83, -0.04], "species'_gain_of_bader_electrons_with_the_hole": 0.63, "correction_for_the_hole's_images_already_included_eV": -0.15}}, {"line": "Ru 3d5/2", "atom": "Ru5", "which_is": "surface Ru bonded to 6 Al and 4 Ru, and to F and Si of the species", "atoms_like_it_with_itself": 1, "bond_lengths_ang": {"Al": [2.55, 2.56, 2.56, 2.58, 2.64, 2.64], "Ru": [2.95, 2.96, 2.96, 3.06], "species F": [2.36], "species Si": [2.77]}, "height_over_the_clean_face's_outermost_heavy_atom_ang": 0.0, "binding_energy_eV": {"r²SCAN": 278.56, "RPBE": 278.6, "PBEsol": 278.6}, "shifts": [{"from": "the substrate's own line", "eV": {"r²SCAN": -0.1, "RPBE": -0.11, "PBEsol": -0.08}, "initial-state_part_in_r²SCAN_eV": 0.02, "final-state_part_in_r²SCAN_eV": -0.12}], "in_r²SCAN": {"bader_charge_without_and_with_the_hole_e": [-1.61, -1.46], "correction_for_the_hole's_images_already_included_eV": 0.0}}, {"line": "Al 2p3/2", "atom": "Al6", "which_is": "surface Al bonded to 6 Ru and 2 Al, and to F of the species", "atoms_like_it_with_itself": 2, "bond_lengths_ang": {"Ru": [2.58, 2.59, 2.61, 2.64, 2.65, 2.68], "Al": [2.97, 3.01], "species F": [1.87]}, "height_over_the_clean_face's_outermost_heavy_atom_ang": 0.2, "binding_energy_eV": {"r²SCAN": 72.38, "RPBE": 72.44, "PBEsol": 72.4}, "shifts": [{"from": "the substrate's own line", "eV": {"r²SCAN": 0.76, "RPBE": 0.74, "PBEsol": 0.73}, "initial-state_part_in_r²SCAN_eV": 0.81, "final-state_part_in_r²SCAN_eV": -0.05}], "in_r²SCAN": {"bader_charge_without_and_with_the_hole_e": [1.96, 0.73], "correction_for_the_hole's_images_already_included_eV": 0.0}}, {"line": "Ru 3d5/2", "atom": "Ru7", "which_is": "surface Ru bonded to 6 Al and 4 Ru, and to Si of the species", "atoms_like_it_with_itself": 1, "bond_lengths_ang": {"Al": [2.57, 2.6, 2.6, 2.6, 2.61, 2.62], "Ru": [2.86, 2.9, 2.9, 3.06], "species Si": [2.37]}, "height_over_the_clean_face's_outermost_heavy_atom_ang": -0.1, "binding_energy_eV": {"r²SCAN": 278.76, "RPBE": 278.79, "PBEsol": 278.76}, "shifts": [{"from": "the substrate's own line", "eV": {"r²SCAN": 0.1, "RPBE": 0.09, "PBEsol": 0.08}, "initial-state_part_in_r²SCAN_eV": 0.1, "final-state_part_in_r²SCAN_eV": 0.0}], "in_r²SCAN": {"bader_charge_without_and_with_the_hole_e": [-1.77, -1.71], "correction_for_the_hole's_images_already_included_eV": 0.0}}], "agreement_of_the_functionals": {"shifts_whose_sign_they_agree_on": 5, "shifts_whose_sign_they_disagree_on": 0, "other_shifts_within_0.1_eV_of_zero_in_one_or_more": 2, "their_mean_span": "0.09 eV, or 3% of the shifts' mean size"}, "clean_face's_top_atoms'_binding_energies_in_r²SCAN_eV": ["Ru bonded to 6 Al and 4 Ru, 0.0 Å deep: 278.53", "Al bonded to 6 Ru and 4 Al, 0.0 Å deep: 71.71", "Al bonded to 8 Ru and 6 Al, 2.1 Å deep: 71.68", "Ru bonded to 8 Al and 6 Ru, 2.1 Å deep: 278.81"], "structure": {"about": "In Å, with z along the outward normal. The atoms with lines are numbered, and the rest of the species and the slab's nearest atoms follow.", "cell_ang": [[11.907, 0.0, 0.0], [-5.954, 8.42, 0.0], [0.0, 0.0, 20.0]], "atoms": ["Si1 0.00 0.00 0.00", "F2 0.15 -1.86 -0.01", "F3 1.61 0.00 0.33", "F4 -0.73 0.00 1.40", "Ru5 1.90 0.00 -2.01", "Al6 0.35 -2.13 -1.86", "Ru7 -1.16 0.00 -2.07", "F 0.15 1.86 -0.01", "Al 0.35 2.13 -1.85", "Al 3.36 2.10 -2.03", "Al 3.35 0.00 -4.12", "Al 3.35 -2.10 -2.03", "Al 0.40 0.00 -4.11", "Ru 1.85 -4.22 -2.04", "Ru -1.11 -4.26 -2.04", "Al -2.66 0.00 -4.19", "Al -2.62 -2.15 -2.01", "Al -2.63 2.15 -2.01", "Ru -1.11 -2.10 -4.07", "Ru 1.84 -2.10 -4.09", "Ru -4.01 0.00 -2.03", "Ru -1.11 2.10 -4.07", "Ru 1.84 2.10 -4.09", "Ru 4.86 0.00 -2.03", "Al 0.36 -4.21 -4.13", "Ru 4.84 -4.16 -2.04", "Ru -4.10 -4.21 -2.04"]}, "run_times": ["the ground state of a slab in VASP, in PBEsol and then RPBE and then r²SCAN (69 atoms): 960 s on 16 vCPUs (AMD EPYC).", "a core hole of a slab in VASP, in PBEsol and then RPBE and then r²SCAN, 7 runs (69 atoms): 743 to 1,187 s each on 16 vCPUs (AMD EPYC)."]}